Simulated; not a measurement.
{"material": "amorphous SiO₂/largely crystalline HfO₂ with an oxide layer of 50% Po and 50% Ti", "family": "dipole layers between amorphous silica and largely crystalline hafnia", "design": {"dopant": "Po", "codopant": "Ti", "share": 50}, "added_cations_1e14_per_cm2": {"Po": 3.63, "Ti": 3.63}, "method": "Learned potentials made this structure. NEP89 quenched the two films, and PET-MAD relaxed them, and then, with every mass set to 25 u, melted the middle of the stack at 5000 K, held it at 3200 K for 4.5 ps, cooled it to 1400 K in 9 ps and then to 100 K, and relaxed it. r²SCAN at 500 eV (PAW, Γ point, dipole correction) then relaxed it for up to 12 steps, towards 0.12 eV/Å. Atoms tagged 0 stayed where the potentials put them, and those tagged 2 moved as one body. The undoped stacks' and crystalline oxides' values were calculated beforehand in the DFT code, with the same PAW files. A threshold shift is the vacuum step of a blank, which is the same stack with a layer of HfO₂, less this stack's.", "check_against_measurements": "This method missed its check: for six elements, differences between mean shifts were 0.32 V off, where 0.25 was allowed and predicting no change gives 0.44. That supports a large change's direction, and not its size. The other quantities are unchecked. No measured shift was compared for Po. Measured with Ti alone, in other stacks: about +0.25 V for 1 nm of its oxide (Maeng et al., Applied Physics Letters 96, 082905, 2010).", "limits": "There is no silicon channel, gate metal or fixed charge, and the layer was put at the interface by hand. The potentials have no explicit long-range electrostatics. PET-MAD's energies favour large dipoles more than r²SCAN's do, so it probably exaggerates differences between layers. The slab's free faces can set its gap. The melt's height is fixed by an assumed volume for each oxide, which the added thickness mostly repeats.", "note": "This is one small glass. Its step scatters from glass to glass by 0.6 to 1.2 V, depending on the layer, so only the mean of many is a prediction. A state's shares are as the DFT code divides it among the atoms, and another division would give other shares.", "zero_of_the_shifts": "The blank only adds HfO₂ to HfO₂, which should shift nothing, yet its vacuum step lies 0.26 ± 0.05 V from that of the stack with no layer, for an unknown cause. So the zero of these shifts is unsure by about that much, and those from the blank were mostly more negative than the measured ones.", "threshold_shift_of_all_cells_V": {"mean": -0.823, "standard_error": 0.069, "cells": 125, "mean_from_the_stack_with_no_layer": -0.55}, "r2SCAN": {"vacuum_step_hafnia_less_silica_eV": 0.181, "slab_gap_eV": 2.12, "highest_filled_state_shares": {"O": 0.95, "Si": 0.0, "Hf": 0.05, "Ti": 0.0, "Po": 0.0}, "lowest_empty_state_shares": {"O": 0.25, "Si": 0.02, "Hf": 0.0, "Ti": 0.61, "Po": 0.12}, "threshold_shift_V": -1.208, "largest_force_left_eV_per_angstrom": 0.104, "dopants": {"Po": {"effective_coordination_number": 3.91, "oxygen_bond_angstrom": 2.113, "share_of_its_oxygens_on_Si": 0.4, "share_of_its_oxygens_on_Hf": 0.4}, "Ti": {"effective_coordination_number": 4.32, "oxygen_bond_angstrom": 1.852, "share_of_its_oxygens_on_Si": 0.65, "share_of_its_oxygens_on_Hf": 0.18}}, "Si_O_Si_bridges": 40, "oxygens_on_one_Si": 16, "O_O_bonds": 0}, "structure_from_the_learned_potentials": {"cell_angstrom": [10.5, 10.5, 29.0], "elements": "O Si O Si O O O O O O Si O Si O O O O Si O Si O O O Si O O Si O O O O Si Si Si O O Si O Si O O O O O O O Si Si Si O Si O Si Si O Si O O O O Si O Si Si O O O O O O Si O O Hf O O O O O O O Hf O O Hf O O Hf Hf Hf Hf O O O O O Hf O O O O O Hf O Hf Hf Hf O Hf O Hf Hf O O O Hf O Hf Hf O O O O Hf O O O O O O Hf O O Hf O O Hf O O Hf Hf O O O Ti O Po O Ti O O O O O O Po Po Po O O O O O O O Ti Ti O", "tags": "100011000101101101011011100110011111000111001110001001111000010000000100112112122211122211122211212112212121122112112112212212222112221121122211111111111111111111111111", "positions_angstrom": [[0.195, 2.088, 12.244], [8.499, 0.38, 6.236], [6.005, 5.307, 7.828], [9.253, 5.872, 6.771], [6.623, 0.64, 11.984], [6.98, 3.818, 9.647], [2.183, 1.842, 8.016], [8.112, 10.235, 7.679], [0.698, 2.908, 6.096], [6.276, 9.046, 9.274], [9.8, 2.844, 6.943], [9.18, 5.014, 9.952], [1.007, 1.931, 9.13], [5.594, 0.103, 7.209], [0.251, 10.047, 12.617], [8.233, 2.691, 11.324], [1.512, 9.627, 7.685], [6.446, 7.846, 10.338], [10.091, 1.973, 8.28], [9.288, 6.586, 9.603], [4.482, 4.252, 9.7], [7.318, 10.379, 5.224], [6.852, 1.088, 9.468], [4.207, 5.57, 10.64], [9.014, 0.343, 10.905], [7.854, 5.862, 5.938], [1.434, 7.113, 5.921], [0.987, 0.677, 10.184], [2.581, 8.348, 9.676], [1.994, 0.681, 5.656], [9.397, 4.352, 7.309], [8.239, 9.321, 15.489], [0.001, 0.653, 11.475], [0.407, 9.934, 14.235], [5.035, 3.401, 13.879], [6.497, 8.292, 11.913], [5.011, 2.874, 6.021], [5.503, 6.865, 5.72], [4.252, 7.87, 5.728], [7.985, 7.272, 10.288], [3.433, 6.802, 14.459], [2.834, 10.328, 17.995], [9.069, 6.907, 8.034], [4.816, 9.271, 5.012], [0.196, 7.159, 10.144], [2.612, 5.884, 10.324], [4.185, 2.087, 14.22], [2.5, 8.381, 8.077], [2.096, 2.129, 6.412], [8.59, 2.023, 6.213], [1.759, 7.256, 10.573], [5.71, 4.23, 5.44], [5.738, 3.947, 8.704], [8.039, 4.214, 10.765], [10.375, 4.82, 12.258], [7.647, 1.211, 10.883], [9.708, 8.997, 14.801], [1.685, 7.072, 7.541], [0.053, 6.23, 5.803], [9.991, 10.393, 5.93], [1.025, 9.971, 6.155], [4.26, 5.364, 12.222], [6.66, 10.376, 8.391], [6.28, 5.552, 6.227], [3.852, 8.416, 7.195], [5.303, 1.534, 5.139], [3.381, 3.003, 5.987], [5.571, 2.79, 7.565], [1.128, 8.597, 5.327], [4.379, 5.046, 15.832], [5.718, 0.02, 5.586], [2.946, 6.941, 5.236], [2.47, 5.33, 17.979], [6.404, 7.843, 17.872], [6.361, 9.109, 22.168], [6.281, 6.309, 14.191], [7.572, 5.053, 12.098], [6.358, 3.862, 22.169], [2.753, 2.063, 13.411], [8.111, 3.536, 23.98], [8.111, 8.788, 23.981], [4.609, 4.976, 22.463], [0.801, 3.643, 14.309], [1.235, 10.48, 20.271], [9.721, 0.043, 19.712], [9.859, 9.11, 22.164], [1.117, 1.094, 23.927], [8.109, 10.225, 22.454], [6.404, 4.919, 19.505], [2.947, 1.038, 19.78], [8.743, 4.938, 16.838], [9.863, 1.136, 21.973], [4.611, 1.094, 23.927], [2.857, 3.863, 22.17], [5.142, 0.766, 14.178], [1.021, 2.703, 16.823], [4.611, 10.224, 22.455], [4.656, 0.13, 20.429], [1.108, 3.534, 23.988], [8.222, 5.066, 20.361], [7.57, 7.339, 19.386], [6.36, 6.386, 21.978], [2.859, 7.64, 23.559], [9.536, 3.503, 18.06], [2.859, 2.387, 23.555], [9.476, 1.613, 16.99], [9.86, 2.39, 23.555], [4.689, 1.537, 18.41], [3.547, 6.672, 16.675], [1.105, 8.787, 23.982], [1.11, 4.975, 22.462], [9.398, 6.684, 19.824], [7.864, 8.114, 16.494], [2.862, 1.14, 21.967], [7.911, 10.19, 20.433], [0.97, 4.081, 18.522], [4.606, 3.534, 23.983], [3.01, 6.146, 19.812], [1.355, 8.894, 18.19], [9.863, 3.859, 22.168], [8.103, 1.097, 23.925], [0.097, 0.11, 17.823], [1.116, 6.347, 23.931], [1.108, 10.226, 22.454], [1.083, 5.305, 20.238], [2.864, 6.39, 21.975], [2.858, 9.114, 22.172], [9.859, 6.386, 21.978], [8.112, 6.346, 23.933], [7.026, 5.388, 17.587], [6.415, 1.03, 19.699], [6.358, 1.137, 21.969], [4.611, 8.784, 23.981], [6.361, 7.638, 23.559], [4.256, 9.154, 12.829], [6.14, 9.845, 18.235], [9.86, 7.642, 23.557], [4.575, 4.985, 20.395], [10.006, 5.956, 18.042], [6.358, 2.389, 23.553], [8.112, 4.976, 22.46], [4.61, 6.343, 23.937], [6.486, 3.004, 19.51], [2.477, 7.97, 19.497], [1.632, 2.222, 15.22], [1.833, 7.633, 12.125], [1.559, 3.677, 11.999], [10.096, 8.549, 19.322], [5.87, 9.95, 13.118], [1.838, 7.729, 16.748], [0.338, 0.877, 15.02], [8.746, 3.149, 15.745], [7.184, 9.104, 14.21], [1.969, 2.711, 19.47], [4.762, 8.337, 16.549], [4.606, 0.089, 16.955], [9.258, 3.703, 13.737], [7.82, 6.947, 13.169], [3.467, 2.0, 15.721], [8.43, 1.238, 18.645], [1.22, 3.288, 9.977], [4.796, 6.607, 18.444], [1.871, 9.328, 14.5], [5.261, 6.748, 10.165], [8.201, 0.327, 16.003], [4.761, 5.244, 14.111], [2.886, 8.207, 13.482], [8.895, 5.521, 14.727]]}, "structure_after_r2SCAN": {"cell_angstrom": [10.5, 10.5, 29.0], "elements": "O Si O Si O O O O O O Si O Si O O O O Si O Si O O O Si O O Si O O O O Si Si Si O O Si O Si O O O O O O O Si Si Si O Si O Si Si O Si O O O O Si O Si Si O O O O O O Si O O Hf O O O O O O O Hf O O Hf O O Hf Hf Hf Hf O O O O O Hf O O O O O Hf O Hf Hf Hf O Hf O Hf Hf O O O Hf O Hf Hf O O O O Hf O O O O O O Hf O O Hf O O Hf O O Hf Hf O O O Ti O Po O Ti O O O O O O Po Po Po O O O O O O O Ti Ti O", "tags": "100011000101101101011011100110011111000111001110001001111000010000000100112112122211122211122211212112212121122112112112212212222112221121122211111111111111111111111111", "positions_angstrom": [[0.222, 2.035, 12.257], [8.499, 0.38, 6.236], [6.005, 5.307, 7.828], [9.253, 5.872, 6.771], [6.66, 0.574, 12.002], [6.995, 3.825, 9.636], [2.183, 1.842, 8.016], [8.112, 10.235, 7.679], [0.698, 2.908, 6.096], [6.299, 9.034, 9.285], [9.8, 2.844, 6.943], [9.203, 4.993, 9.972], [1.009, 1.921, 9.137], [5.594, 0.103, 7.209], [0.289, 9.996, 12.626], [8.231, 2.666, 11.324], [1.512, 9.627, 7.685], [6.475, 7.835, 10.368], [10.091, 1.973, 8.28], [9.303, 6.566, 9.605], [4.494, 4.246, 9.705], [7.318, 10.379, 5.224], [6.864, 1.074, 9.483], [4.222, 5.553, 10.666], [9.036, 0.312, 10.922], [7.854, 5.862, 5.938], [1.434, 7.113, 5.921], [0.995, 0.653, 10.176], [2.583, 8.338, 9.675], [1.994, 0.681, 5.656], [9.397, 4.352, 7.309], [8.281, 9.228, 15.545], [0.03, 0.605, 11.486], [0.444, 9.859, 14.249], [5.097, 3.335, 13.932], [6.556, 8.237, 11.951], [5.011, 2.874, 6.021], [5.503, 6.865, 5.72], [4.252, 7.87, 5.728], [8.004, 7.246, 10.287], [3.428, 6.7, 14.51], [2.918, 10.193, 18.075], [9.069, 6.907, 8.034], [4.816, 9.271, 5.012], [0.216, 7.138, 10.137], [2.633, 5.871, 10.33], [4.238, 2.012, 14.249], [2.5, 8.381, 8.077], [2.096, 2.129, 6.412], [8.59, 2.023, 6.213], [1.776, 7.235, 10.58], [5.71, 4.23, 5.44], [5.738, 3.947, 8.704], [8.045, 4.197, 10.776], [10.42, 4.758, 12.305], [7.663, 1.172, 10.902], [9.735, 8.921, 14.801], [1.685, 7.072, 7.541], [0.053, 6.23, 5.803], [9.991, 10.393, 5.93], [1.025, 9.971, 6.155], [4.251, 5.28, 12.239], [6.66, 10.376, 8.391], [6.28, 5.552, 6.227], [3.852, 8.416, 7.195], [5.303, 1.534, 5.139], [3.381, 3.003, 5.987], [5.571, 2.79, 7.565], [1.128, 8.597, 5.327], [4.388, 4.947, 15.872], [5.718, 0.02, 5.586], [2.946, 6.941, 5.236], [2.563, 5.187, 18.072], [6.479, 7.718, 17.97], [6.452, 8.917, 22.266], [6.278, 6.255, 14.241], [7.593, 5.042, 12.108], [6.45, 3.67, 22.267], [2.82, 2.038, 13.42], [8.203, 3.344, 24.078], [8.202, 8.595, 24.079], [4.7, 4.784, 22.561], [0.863, 3.57, 14.346], [1.342, 10.28, 20.338], [9.806, -0.102, 19.824], [9.951, 8.918, 22.263], [1.209, 0.902, 24.026], [8.201, 10.033, 22.553], [6.502, 4.76, 19.61], [3.034, 0.874, 19.9], [8.859, 4.818, 16.935], [9.954, 0.943, 22.072], [4.703, 0.902, 24.025], [2.948, 3.671, 22.268], [5.195, 0.691, 14.198], [1.122, 2.592, 16.871], [4.702, 10.032, 22.554], [4.744, -0.06, 20.509], [1.199, 3.342, 24.086], [8.327, 4.911, 20.444], [7.672, 7.183, 19.435], [6.451, 6.194, 22.076], [2.951, 7.448, 23.657], [9.641, 3.36, 18.136], [2.95, 2.195, 23.653], [9.549, 1.471, 17.104], [9.952, 2.197, 23.654], [4.772, 1.405, 18.522], [3.592, 6.575, 16.789], [1.197, 8.595, 24.08], [1.201, 4.782, 22.56], [9.494, 6.52, 19.944], [7.914, 8.002, 16.527], [2.954, 0.948, 22.066], [8.003, 10.025, 20.518], [1.072, 3.946, 18.63], [4.697, 3.342, 24.081], [3.11, 5.981, 19.928], [1.441, 8.764, 18.311], [9.954, 3.667, 22.267], [8.194, 0.905, 24.023], [0.185, -0.001, 17.908], [1.207, 6.154, 24.03], [1.2, 10.034, 22.552], [1.175, 5.151, 20.328], [2.956, 6.198, 22.073], [2.95, 8.922, 22.271], [9.951, 6.194, 22.076], [8.203, 6.154, 24.031], [7.139, 5.177, 17.668], [6.505, 0.87, 19.833], [6.449, 0.944, 22.067], [4.702, 8.591, 24.079], [6.452, 7.446, 23.658], [4.309, 9.053, 12.895], [6.222, 9.712, 18.322], [9.952, 7.45, 23.655], [4.666, 4.818, 20.477], [10.104, 5.818, 18.139], [6.449, 2.196, 23.651], [8.203, 4.784, 22.558], [4.701, 6.151, 24.035], [6.586, 2.847, 19.633], [2.632, 7.8, 19.523], [1.7, 2.139, 15.279], [1.863, 7.598, 12.134], [1.568, 3.609, 12.026], [10.19, 8.394, 19.415], [5.925, 9.865, 13.158], [1.888, 7.627, 16.822], [0.389, 0.802, 15.026], [8.895, 3.042, 15.791], [7.215, 9.043, 14.268], [2.031, 2.538, 19.55], [4.817, 8.22, 16.642], [4.692, -0.027, 17.081], [9.335, 3.641, 13.828], [7.825, 6.843, 13.237], [3.53, 1.882, 15.745], [8.512, 1.099, 18.744], [1.234, 3.26, 10.007], [4.91, 6.448, 18.51], [1.904, 9.246, 14.519], [5.279, 6.737, 10.211], [8.257, 0.222, 16.087], [4.765, 5.171, 14.168], [2.923, 8.108, 13.526], [8.926, 5.449, 14.76]]}, "run_times": ["melt and quench of 2 cells with the learned potential PET-MAD, 64 runs (168 atoms): 2,137 to 4,847 s each on 4 vCPUs (AMD EPYC, Intel Xeon).", "r²SCAN relaxation, 127 runs (168 atoms): 443 to 2,405 s each on 16 vCPUs (AMD EPYC, Intel Xeon).", "HSE06 single point, 4 runs (168 atoms): 873 to 1,854 s each on 16 vCPUs (AMD EPYC, Intel Xeon)."]}